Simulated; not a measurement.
{"title": "A matched pair for the selective deposition of Ru: RuO₄, with no inhibitor, on WC(0001) and on SiO₂", "precursor": "RuO₄ [ruthenium tetroxide]", "co-reactant": "H₂ [hydrogen]", "series": ["Selective deposition: RuO₄ [ruthenium tetroxide], with no inhibitor, on two surfaces. The first is each member in turn, and the second is amorphous SiO₂ with 4.1 OH per nm²", "Selective deposition: each precursor, with no inhibitor, on two surfaces. The first is bare WC(0001), ending in W, and the second is amorphous SiO₂ with 4.1 OH per nm²"], "method": "Plane-wave PAW DFT, on periodic slabs. Learned potentials quenched any glass and proposed the poses and paths, and r²SCAN+rVV10 refined the lowest, so it gives the structures, bond lengths and charges. The other functionals' energies are single points on those structures, with hybrids only where the slab has a gap. A lower pose or path may exist, and only a few sorts of first reaction were searched.", "known_errors": "Such calculations failed our test of whether they predict a measured selectivity. A kinetic rule, which we fixed beforehand, turned their energies into a call of growth on one surface, on the other, or with no selectivity. It was right for 22 of 50 published cases (44%), where always saying “no selectivity” is right for 25. Of the 25 selective cases it got 6 and had 3 backwards, and it called 9 of the other 25 selective. Where all the functionals agreed it was right for 19 of 38. On 24 further cases it got 11, as does that same guess. This tests the slabs, the energies and that rule together, and says nothing of any one energy's accuracy. The simpler comparisons of rates that are given here weren't tested themselves, and neither they nor the methods' agreement should be read as a forecast of whether or where a film grows. Each surface is one small, ideal patch, which is taken to stay as it is. A rate is that of the most reactive site that was found, however scarce, so a face with few such sites can seem as reactive as one with many. Steps, grain boundaries, dirt, later reactions, the precursor's decomposition in the gas and the growth of nuclei are left out, so a ratio of first steps' rates isn't a film's selectivity. This method's transition states missed our check against measurements: r²SCAN+rVV10 put 18 of 19, mostly of small molecules on silicon and metals, lower against the gas than experiments do, and was off by 0.38 eV on average (76% of their mean size, or 3.7 decades in a rate at 250 °C), and rev-vdW-DF2 by 0.30 eV (59%). A second check judged r²SCAN+rVV10's mean errors by pass marks that we fixed beforehand. Its measurements are mostly of small molecules, and its desorptions mostly of weakly bound ones, near 200 K. The 55 free-energy barriers to desorption from metals were 22% off, mostly too high, which passes, but is no better than guessing one value for all (rev-vdW-DF2 was 30% off, mostly too low, and misses). Without Au and Ag r²SCAN+rVV10's error is 32%, which would miss. The 31 on bare oxides and graphite were 18% off, which passes (rev-vdW-DF2 was 29% off, and misses). The 20 prefactors of desorption were 1.5 decades off, mostly too high, which only just passes, but is no better than guessing one value for all. The 16 free-energy barriers to a first reaction on metals were 26% off, mostly too low, which misses (rev-vdW-DF2 was 26% off, mostly too low, and misses). The 14 free-energy barriers to a layer's decomposition on metals were 51% off, mostly too high, which misses, and is no better than guessing one value for all (rev-vdW-DF2 was 50% off, and misses). The worst was four times too high, in a perfect layer that left its fragments no free site, and 3 more layers gave no value. The 10 chances that a precursor reacts at a collision were 4.2 decades off, too high in 8, which misses, and is no better than guessing one value for all (rev-vdW-DF2 was 4.0 decades off, too high in 8, and misses). About half of those references are our estimates from the dose that saturates a face, whereas the calculation is for its best site. The 12 chances that H₂ or CH₄ reacts at a collision with a metal were 1.6 decades off, too high in 12, which passes (rev-vdW-DF2 was 1.0 decades off, too high in 10, and passes). The 43 full layers' densities were 27% off, which misses. On metals the outcome was right for 42 of 43 molecules that react on heating, and 18 of 27 that leave whole, which misses. Another 5 of its slowest cases hadn't ended. No rate was checked for a precursor of Mo, Ru or Hf, on a native oxide, or for any precursor on a layer. The SiO₂ slab isn't in its lowest form. The values here count from the slab as it was prepared, unless they say otherwise.", "definitions": "Energies are electronic ones, in eV, with no zero-point term. A binding energy, a top and a reaction energy count from the surface and the molecule apart, and are negative where they lie lower. A reaction's top is its highest saddle, or what stands in for one, and its products may lie higher still. Its barrier is that top above the whole molecule's bound state, as it's given. No barrier was searched between that state and the gas or a path's start, so the desorption barrier is taken as the binding's size. A reaction's values are those of the site where its path was followed, and its product may lie lower at another. A table of the fastest reaction's rates takes each method's own fastest at each temperature. A star marks what is bound to the surface, and ·H a molecule or ligand that has taken up a hydrogen.", "rates": {"about": "Rates are by transition-state theory, from each named method's energies on r²SCAN+rVV10's structures, with a value for each temperature. The spread is the range of the methods' logarithms. rev-vdW-DF2 and optB88-vdW are close kin, so their agreement shows little. Gases are ideal, with their translation, rigid rotation, symmetry number and spin. Calculated vibrations are r²SCAN+rVV10's harmonic ones, of the whole molecule and of the surface's light atoms that it engages. A small imaginary one counts as real, and any under 50 cm⁻¹ is raised to that. Estimated vibrations come from a rule of ours, which turns a gas's rigid motions into soft vibrations and is fitted to calculated ones, so their prefactors are only typical ones. On 919 calculated states, most of them outside that fit, it misses the free energy's thermal part by 12% on average (about 13-fold in a rate at 280 °C), and by far more with bulky ligands, so it's shifted to match a like calculated state where there is one. Every site is taken to cover 0.2 nm², to match the calculated one, to ignore its neighbours and to trap each molecule that strikes it while it's empty. Desorption follows from that by detailed balance. “At once” marks a constant over kT/h, about 10¹³ s⁻¹, where this theory fails and no spread is given. A reaction's rate is how fast an unreacted site is converted for good, if that were its only reaction. A product can fall back until its by-product leaves, or until a further step uses it up, which is assumed to take a second. Only the time that a site spends unreacted is counted, so a rate can exceed that step's. An H atom that splits off an arriving molecule on a metal is assumed not to return. The rate includes the wait for a molecule, so it can't exceed the collisions, and methods that all reach that limit may still differ on the barrier. Tunnelling, other conformers and a weakly bound molecule's free gliding are left out, so the spread isn't the whole error. These are single steps on an ideal face, and not rates of growth.", "celsius": [150, 250, 350], "pressures_Pa": {"precursor": 10, "co-reactant": 100}}, "surfaces": {"WC(0001)": {"is": "bare WC(0001), ending in W", "work_function_eV": {"r²SCAN+rVV10": 5.17}}, "SiO₂": {"is": "amorphous SiO₂ with 4.1 OH per nm²", "note": "This is one patch of 1.5 nm² of one glass, whose sites differ from each other and from other patches'. It has strained small rings, and hollows about 5 Å deep.", "slab's_band_edges_from_the_vacuum_eV": {"r²SCAN+rVV10": {"highest_filled": -8.15, "lowest_empty": -1.93}, "HSE06-D3(BJ)": {"highest_filled": -9.09, "lowest_empty": -1.75}}}}, "precursor_on_the_clean_surfaces": {"SiO₂": {"cell": "1.45 nm², 101 atoms before the gas, 1×1 k-points and 540 eV", "whole_molecule": {"held_by": "no bond or hydrogen bond, going by distances", "shortest_distances_Å": {"its Ru to the face's O": 3.24}, "bader_charge_of_the_bound_molecule_e": -0.02, "binding_energy_eV": {"r²SCAN+rVV10": -0.64, "rev-vdW-DF2": -0.49, "optB88-vdW": -0.7, "HSE06-D3(BJ)": -0.7, "ωB97M-V": -0.62, "spread": "0.21 eV (33%)"}, "vibrations": "calculated", "desorption": {"log10_prefactor_per_second_at_250_C": 15.2, "log10_rate_constant_per_second": {"r²SCAN+rVV10": [8.9, 10.1, 10.9], "rev-vdW-DF2": [10.6, 11.5, 12.1], "optB88-vdW": [8.2, 9.5, 10.4], "HSE06-D3(BJ)": [8.2, 9.6, 10.5], "ωB97M-V": [9.1, 10.3, 11.1], "spread": [2.4, 2.0, 1.7]}}}, "fastest_reaction_by_r²SCAN+rVV10_at_250_C": {"equation": "O–H* + RuO₄ → O–RuO₃(OH)*", "doubts": ["Some of these results are doubtful; see the notes after them."], "sort": "addition of the face's O–H to its oxo ligand", "lengths_at_its_top_Å": {"O–H, parting": 1.39, "H–O, forming": 1.07, "Ru–O, forming": 2.22}, "bader_charge_of_the_gas's_atoms_at_its_end_e": -0.1, "barrier_eV": {"r²SCAN+rVV10": 1.28, "rev-vdW-DF2": 1.2, "optB88-vdW": 1.24, "HSE06-D3(BJ)": 1.5, "ωB97M-V": 1.59, "spread": "0.39 eV (30%)"}, "reaction_energy_eV": {"r²SCAN+rVV10": 0.51, "rev-vdW-DF2": 0.62, "optB88-vdW": 0.41, "HSE06-D3(BJ)": 0.64, "ωB97M-V": 0.67, "spread": "0.26 eV (51%)"}, "vibrations": "calculated", "log10_prefactor_per_second_at_250_C": 11.0, "notes_on_the_results": {"doubts": ["By r²SCAN+rVV10 at 250 °C its product mostly falls back, so its rate rests on the assumed further step, and would be higher if that is quicker."]}}, "log10_rate_of_the_fastest_reaction_per_site_per_second": {"r²SCAN+rVV10": [-19.1, -17.8, -16.9], "rev-vdW-DF2": [-20.4, -18.8, -17.7], "optB88-vdW": [-17.9, -16.8, -16.0], "HSE06-D3(BJ)": [-20.7, -19.1, -17.9], "ωB97M-V": [-21.1, -19.4, -18.2], "spread": [3.2, 2.6, 2.2]}}}, "co_reactant_on_the_clean_surface": {"WC(0001)": {"cell": "0.88 nm², 84 atoms before the gas, 3×3 k-points and 510 eV", "whole_molecule": {"held_by": "2 bonds between its H and the face's W", "shortest_distances_Å": {"its H to the face's W": 1.9}, "its_most_stretched_bond": "H–H, by 14%", "bader_charge_of_the_bound_molecule_e": -0.13, "binding_energy_eV": {"r²SCAN+rVV10": -0.54, "rev-vdW-DF2": -0.45, "optB88-vdW": -0.41, "spread": "0.13 eV (24%)"}, "vibrations": "calculated", "desorption": {"log10_prefactor_per_second_at_250_C": 14.5, "log10_rate_constant_per_second": {"r²SCAN+rVV10": [9.1, 10.2, 10.9], "rev-vdW-DF2": [10.1, 11.0, 11.5], "optB88-vdW": [10.7, 11.4, 11.9], "spread": [1.6, 1.2, 1.0]}}}, "fastest_reaction_by_r²SCAN+rVV10_at_250_C": {"equation": "H₂ → H* + H*", "doubts": ["Some of these results are doubtful; see the notes after them."], "sort": "scission of its H–H bond", "lengths_at_its_top_Å": {"H–H, parting": 1.17}, "bader_charge_of_the_gas's_atoms_at_its_end_e": -1.15, "barrier_eV": {"r²SCAN+rVV10": 0.18, "rev-vdW-DF2": 0.19, "optB88-vdW": 0.21, "spread": "0.03 eV (17%)"}, "top_eV": {"r²SCAN+rVV10": -0.35, "rev-vdW-DF2": -0.26, "optB88-vdW": -0.2, "spread": "0.15 eV (43%)"}, "reaction_energy_eV": {"r²SCAN+rVV10": -2.3, "rev-vdW-DF2": -2.0, "optB88-vdW": -1.91, "spread": "0.39 eV (17%)"}, "vibrations": "calculated", "log10_prefactor_per_second_at_250_C": 12.6, "notes_on_the_results": {"doubts": ["Its reaction energy is that of a lower form of the product, to which no way was calculated."]}}, "log10_rate_of_the_fastest_reaction_per_site_per_second": {"r²SCAN+rVV10": [6.3, 6.2, 6.1], "rev-vdW-DF2": [6.2, 6.1, 5.9], "optB88-vdW": [6.1, 5.9, 5.6], "spread": [0.2, 0.3, 0.5]}}}, "comparison": {"about": "These are calculated steps on ideal slabs, and no forecast of whether or where a film grows, even where the methods agree. A rule that we built on such steps called 22 of 50 published cases of selective deposition rightly (44%), where always saying “no selectivity” gets 25. What follows comes from the same states as the rates above. The precursor's uptake is how often an empty site gains it for at least a second. Where the bound molecule stays that long, every collision is assumed to count, less any that a calculated saddle before that state turns back. Otherwise it's the collisions times the chance of its likeliest reaction that leaves its central atom there. It has a range where a product can fall back or carry that atom off, or where the whole molecule, if it ignored its neighbours, would fill most sites but leaves within a second, as the further step that uses that state up takes a second or no time. Where r²SCAN+rVV10 has a by-product leave within that second, its calculated exit is the further step, and gives no range.", "log10_of_the_precursor's_uptake_on_WC(0001)_over_that_on_SiO₂": {"r²SCAN+rVV10": ["11.3 to 23.4", "10.0 to 22.0", "9.1 to 21.1"], "rev-vdW-DF2": ["12.2 to 24.7", "10.7 to 23.1", "9.6 to 21.9"], "optB88-vdW": ["10.1 to 22.2", "9.0 to 21.1", "8.2 to 20.3"], "spread": [2.5, 2.0, 1.6]}, "at_250_C": "By r²SCAN+rVV10, on WC(0001) the precursor binds by 7.7 eV and stays, and is assumed to be taken up at every collision, which is an upper limit, as any barrier on its way in is left out. On WC(0001) its bound state already has a bond far longer than in the gas, and so is partly reacted. On SiO₂ the precursor is taken up by reacting (O–H* + RuO₄ → O–RuO₃(OH)*), at under 10^-10 s⁻¹, or at about 10^-6 s⁻¹ if that product, which can fall back, is used up at once. Its calculated uptake is at least tenfold faster on WC(0001) by all 3 methods."}, "run_times": {"about": "Measured hours of all the calculations that this pair draws on, most of which other records share. A card is a GPU.", "programs": ["dft", "dft", "PET-MAD-S 1.6.0", "simple-dftd3 1.7"], "r²SCAN+rVV10": {"core_hours": 248.02}, "rev-vdW-DF2": {"core_hours": 17.8}, "optB88-vdW": {"core_hours": 20.87}, "HSE06-D3(BJ)": {"core_hours": 0.04, "card_hours": 0.03}, "ωB97M-V": {"core_hours": 0.08, "card_hours": 0.05}, "searches, and other runs": {"core_hours": 86.84, "card_hours": 0.03}}}